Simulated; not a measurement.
{"formula": "Ti6CP2", "space_group": "C2/m", "property": "electric field gradients and quadrupole couplings", "method": {"name": "r²SCAN", "program": "dft", "known_error": "In our tests on 74 crystals, 83 quadrupole couplings of various elements lay typically 10% from the measured ones, and within 25% four times in five, though small ones can be far off."}, "notes": ["The gradients are for atoms at rest. Vzz is the tensor's principal value of largest size. A coupling is the size of eQVzz/h, for the isotope's tabulated quadrupole moment Q (Stone, IAEA, INDC(NDS)-0833, 2021). A site's number counts its element's sites in the structure's order."], "caution": "Some of these results are doubtful; see the notes after them.", "structure": {"cell": {"a": 9.884, "b": 3.282, "c": 7.811, "beta": 90.7}, "sites": [["Ti", "4i", 0.0587, 0, 0.2586], ["Ti", "4i", 0.3609, 0, 0.4534], ["Ti", "4i", 0.3651, 0, 0.0475], ["C", "2a", 0, 0, 0], ["P", "4i", 0.2444, 0, 0.7479]], "relaxed_in": "r²SCAN", "starting_structure": "a calculated one, made by putting other elements into a structure from the Materials Project or the Crystallography Open Database and relaxing it with the learned potential PET-OMat"}, "values": {"sites": {"Ti1": {"Vzz_1e21_V_per_m2": 5.78, "asymmetry": 0.64, "Vzz_axis": "at 85° to its shortest bond (to C)", "isotope": "49Ti", "quadrupole_coupling_size_MHz": 34.5, "highest_NQR_line_MHz": 7.08}, "Ti2": {"Vzz_1e21_V_per_m2": 1.2, "asymmetry": 0.63, "Vzz_axis": "along b", "isotope": "49Ti", "quadrupole_coupling_size_MHz": 7.17, "highest_NQR_line_MHz": 1.47}, "Ti3": {"Vzz_1e21_V_per_m2": 2.41, "asymmetry": 0.15, "Vzz_axis": "at 83° to its shortest bond (to C)", "isotope": "49Ti", "quadrupole_coupling_size_MHz": 14.4, "highest_NQR_line_MHz": 3.07}, "C": {"Vzz_1e21_V_per_m2": -0.49, "asymmetry": 0.04}, "P": {"Vzz_1e21_V_per_m2": 1.93, "asymmetry": 0.5}}}, "ground_state": {"method": "r²SCAN", "program": "dft", "energy_above_hull_meV_per_atom": 22, "magnetic_order": "none"}, "notes_on_the_results": {"notes": ["At C and P, a coarser mesh of k-points may change the gradient by up to a quarter, or by 0.04 × 10²¹ V/m² where it is small."]}, "run_times": {"this_property": ["r²SCAN single point with electric field gradients, 2 runs (9 atoms): 12 s (1,470 k-points) and 23 s (3,024 k-points) on 16 vCPUs (AMD EPYC)."]}}